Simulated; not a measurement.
{"formula": "HfMnNi6", "space_group": "P4/mmm", "property": "relaxed structure and formation energy", "method": {"name": "r²SCAN", "program": "dft", "known_error": "On magnetic metals in our tests, it missed measured formation enthalpies by 0.08 eV per atom and volumes by 2% on average. Its competing phases and elements may have used any of our builds. Put on one zero, their energies agreed within 0.13 meV per atom in nine of ten, but about one magnetic run in fifty ended in another state."}, "notes": ["A learned potential took the relaxation's first steps, and DFT finished it. No distortion of lower symmetry was looked for, except any that an order of spins or orbitals brings, so the crystal may be unstable against one.", "The values with spin–orbit coupling rest on a further run, with no atom moved and the spins started along c. All the others leave it out.", "The hull is built from a list of measured and predicted phases of these elements, in the same method. Most of those were relaxed by a learned potential and then loosely by DFT, which in a few left the potential's cell as it was.", "In our tests the cohesive energies of 22 transition metals missed by 0.4 eV per atom on average, and a compound carries its elements' errors in proportion.", "The states at the Fermi level are averaged over about 0.1 eV.", "A label such as Ni1 counts that element's sites, in the structure's order.", "The formation energy is relative to hcp Hf, antiferromagnetic δ-Mn (lower in r²SCAN than its usual form) and ferromagnetic fcc Ni.", "Our list of phases has no other structure of this formula, so none was compared.", "r²SCAN can give a metal moments that are too large, or that the real one lacks, and can choose the wrong order."], "values": {"formation_energy_eV_per_atom": -0.31, "energy_above_hull_meV_per_atom": 42, "cohesive_energy_eV_per_atom": 5.0, "band_gap_eV": 0.0, "states_at_fermi_level_per_eV_per_atom": 0.53, "unenhanced_sommerfeld_coefficient_mJ_per_K2_per_mol_of_atoms": 1.26, "density_g_per_cm3": 10.17, "volume_Å3_per_atom": 11.96, "magnetic_order": "ferromagnetic", "kind_of_order_is_decided_in_this_method": true, "net_moment_μB_per_formula_unit": 5.87, "formation_energy_with_spin_orbit_eV_per_atom": -0.313, "band_gap_with_spin_orbit_eV": 0.0, "states_at_fermi_level_with_spin_orbit_per_eV_per_atom": 0.56, "dimensions_of_bonding": 3, "is_polar": false, "nearest_neighbours_Å": {"Mn–Ni": 2.51, "Ni–Ni": 2.51, "Hf–Ni": 2.57}, "neighbours": {"Hf": "12 Ni (4 at 2.57 and 8 at 2.62 Å) [cuboctahedron]", "Mn": "12 Ni (8 at 2.51 and 4 at 2.57 Å) [cuboctahedron]", "Ni1": "4 Hf at 2.57 Å and 8 Ni at 2.62 Å [cuboctahedron]", "Ni2": "8 Ni at 2.51 Å and 4 Mn at 2.57 Å [cuboctahedron]", "Ni3": "2 Mn at 2.51 Å, 8 Ni (2 at 2.51, 4 at 2.57 and 2 at 2.62 Å) and 2 Hf at 2.62 Å [cuboctahedron]"}, "shortest_distances_of_other_pairs_Å": {"Hf–Mn": 3.61, "Hf–Hf": 3.64, "Mn–Mn": 3.64}, "lowest_mixture_of_other_formulas": [{"formula": "MnNi3", "space_group": "Pm-3m", "share_of_atoms": 0.5, "formation_energy_eV_per_atom": -0.203, "structure_is_from": "the Materials Project"}, {"formula": "HfNi3", "space_group": "P6_3/mmc", "share_of_atoms": 0.5, "formation_energy_eV_per_atom": -0.501}], "energy_above_that_mixture_meV_per_atom": 42}, "structure": {"cell": {"a": 3.638, "c": 7.227}, "sites": [["Hf", "1a", 0, 0, 0], ["Mn", "1b", 0, 0, 0.5], ["Ni", "1c", 0.5, 0.5, 0], ["Ni", "1d", 0.5, 0.5, 0.5], ["Ni", "4i", 0, 0.5, 0.2604]], "relaxed_in": "r²SCAN", "before_relaxation": {"source": "a guess, made by putting other elements into a known structure and scaling its cell", "space_group": "P4/mmm", "cell": {"a": 3.644, "c": 7.252}, "sites": [["Hf", "1a", 0, 0, 0], ["Mn", "1b", 0, 0, 0.5], ["Ni", "1c", 0.5, 0.5, 0], ["Ni", "1d", 0.5, 0.5, 0.5], ["Ni", "4i", 0, 0.5, 0.253]]}}, "run_times": {"relaxation_and_ground_state": ["The learned potential PET-OMat, first guess at the structure, which DFT may not use (8 atoms): 9 s on 4 vCPUs (AMD EPYC).", "r²SCAN single point, 8 runs (spin-polarised): from 6 s (8 atoms, 100 k-points) to 37 s (16 atoms, 256 k-points, light settings) on 4 vCPUs (AMD EPYC), summing to 2.7 min.", "r²SCAN single point, 5 runs (spin-polarised): from 24 s (32 atoms, 128 k-points, light settings) to 1.7 min (32 atoms, 242 k-points) on 16 vCPUs, summing to 3.9 min.", "r²SCAN relaxation (8 atoms, 384 k-points, spin-polarised, 5 steps): 14 s on 16 vCPUs (AMD EPYC).", "r²SCAN single point with band energies (8 atoms, 968 k-points, bands at 214 k-points, spin-polarised): 25 s on 16 vCPUs (Intel Xeon).", "r²SCAN single point with density of states (8 atoms, 216 k-points, 1,728-point k-mesh for the density of states, spin-polarised): 9 s on 16 vCPUs (AMD EPYC).", "r²SCAN+SOC single point with density of states (8 atoms, 216 k-points, 1,728-point k-mesh for the density of states): 33 s on 16 vCPUs (Intel Xeon).", "Together these used 95 vCPU-minutes."]}}